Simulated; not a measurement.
{"formula": "Gd2YMg3Rh2Pd", "space_group": "Amm2", "property": "magnetic ground state among collinear orders", "method": {"name": "r²SCAN", "program": "dft", "known_error": "On compounds whose moments are Gd's in our tests, it told rightly whether a magnet has a net moment or is an antiferromagnet in 74 of 88, and gave a net moment to 14 of the 68 antiferromagnets. Its competing phases and elements may have used any of our builds. Put on one zero, their energies agreed within 0.13 meV per atom in nine of ten, but about one magnetic run in fifty ended in another state."}, "notes": ["The moments are spins alone, and a site's is that within a sphere whose radius is about 0.4 of its atom's shortest bond.", "r²SCAN can choose the wrong magnetic order in a metal."], "caution": "Some of these results are doubtful; see the notes after them.", "structure": {"cell": {"a": 4.026, "b": 12.783, "c": 7.369}, "sites": [["Gd", "4d", 0, 0.2089, 0], ["Y", "2a", 0, 0, 0.374], ["Mg", "2b", 0.5, 0, 0.0377], ["Mg", "4e", 0.5, 0.1216, 0.6674], ["Rh", "4e", 0.5, 0.1673, 0.291], ["Pd", "2a", 0, 0, 0.7907]], "relaxed_in": "r²SCAN", "starting_structure": "a calculated one from the Open Quantum Materials Database"}, "values": {"magnetic_order": "antiferromagnetic", "kind_of_order_is_decided_in_this_method": false, "net_moment_μB_per_formula_unit": 0.0, "site_moments_μB": {"Gd": [7.12, -7.12]}, "list_of_orders": [{"order": "the ground state's order (spins opposed in all of the Gd–Gd pairs at 3.85 Å, all at 3.98 Å and all at 5.39 Å)", "energy_meV_per_magnetic_atom": -5.4}, {"order": "spins opposed in all of the Gd–Gd pairs at 3.85 Å, all at 3.98 Å and none at 5.39 Å", "energy_meV_per_magnetic_atom": -2.2}, {"order": "parallel spins", "energy_meV_per_magnetic_atom": 0}, {"order": "spins opposed in none of the Gd–Gd pairs at 3.85 Å, all at 3.98 Å and none at 5.39 Å", "energy_meV_per_magnetic_atom": 1.3}]}, "ground_state": {"method": "r²SCAN", "program": "dft", "energy_above_hull_meV_per_atom": 0}, "notes_on_the_results": {"notes": ["By their coarse meshes of k-points, the list's energies can be several meV off.", "The magnetic order is undecided, since the lowest states are too close to rank with confidence. One of them has a net moment of 14.8 μB per formula unit, and the values are for another. Spins are opposed in all of the Gd–Gd pairs at 3.83 Å and in all at 4.03 Å.", "This is the lowest state found from eight collinear starts. The list's distances and energies, per Gd, are from rougher runs with fewer k-points, on the structure relaxed from parallel spins. With the two compared states relaxed and with the full k-points, this state lies 2.7 meV per Gd below parallel spins. The list leaves out further states, from +2.7 up."]}}